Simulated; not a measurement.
{"material": "amorphous LaAlO₃", "defect": "Sb in place of Al", "method": "These results are calculated by density functional theory, in the hybrid HSE06 unless a key names another functional. The film is modelled by 6 periodic cells, with no surface, which were chosen from 8 for a low energy and a wide gap. First the learned potential PET-MAD-S 1.6 quenched them from the melt at about 60 K/ps, with springs to keep hot anions from pairing. r²SCAN then aged each by keeping whichever of over 100 local disturbances lowered it, and r²SCAN+rVV10 relaxed it to zero stress. Plain r²SCAN then relaxed its atoms once more. Each site is a random Al atom of a cell. The film only relaxes about the defect, and isn't melted or annealed with it, so an impurity that was there during growth may be bonded otherwise. Our plane-wave PAW DFT code relaxed each charge at fixed volume and spin, first in r²SCAN (500 eV) from distorted starts and from the neighbouring charges' structures, and then in HSE06 (450 eV) from the best of those, at the k-point (¼, ¼, ¼), with Γ too for the band edges. Spin–orbit coupling and zero-point motion are left out. Charged cells have Kumagai and Oba's correction, and vertical levels that of Gake et al., both in our own code, with the film's dielectric constants from perturbation theory in r²SCAN, at Γ in one to three of its cells.", "known_error": "In our tests, mostly on vacancies, H and main-group guests in oxides and nitrides, a site's thermodynamic level in HSE06 moved by 0.05 eV in VASP at the same structures (root mean square), by 0.2 in a cell four times as large, and by 0.2 with 60% more starts, which moved a mean of six sites by 0.1. Most hardly moved, and a few by 1 eV or more. Those starts moved HSE06's vertical levels by 0.4 eV, and formation energies in both HSE06 and r²SCAN by 0.2, apart from two sites in Si₃N₄. Where we compared them, HSE06's gaps of such cells lay from about 1.5 eV under measured ones (SiO₂ and AlN) to about 1 over (Nb₂O₅), so whether a level near an edge is in a real film's gap isn't settled.", "check_against_measurements": "In HSE06, eleven vertical levels in amorphous oxides were 0.9 eV from measured absorption, photoemission and detrapping energies (root mean square), which misses our bar of 0.6, though an absorption also has the attraction that these leave out. The error in a change was 1.2 eV, against 2.1 for predicting none. HSE06's thermodynamic levels in two silicate glasses failed against redox potentials in melts: under 80% of pairs were in order, and changes were worse than predicting none. A melt compensates each charge and these cells don't, and the errors follow the defect's charge, by about 1 eV for each unit.", "definitions": "A level is the Fermi level at which two relaxed charges are equal in energy, whatever barrier lies between them. A vertical level keeps the atoms of its first charge, and has no attraction between electron and hole. Each method's edges are its own highest filled and lowest empty levels of the same cell with nothing added. They can be tail states, and they and the film's own traps can lie on the miscoordinated atoms that a fast quench leaves. U is the level at which a charge gains an electron less that at which it loses one. It is given only at sites where every carrier is on or beside the defect, and the spin on the Sb changes in both steps with no bond between anions made or broken, so its mean needn't be the difference of the mean levels. A carrier counts as spread if under about half of it lies in a sphere of 15 atoms' volume. So small a cell can't hold a shallow, hydrogen-like state. A state with no unpaired electron is spin-restricted. Each method has its own state of each charge, which is the lowest that it found, except that one with a spread carrier has to be 0.7 eV lower to count, and one with a carrier trapped elsewhere 0.5 eV. Charges that weren't tried can be lower, as the film itself can trap further carriers. A bond is any contact within 0.45 Å of the covalent radii's sum that no third atom bridges at over 80°. Formation energies have the Fermi level at the method's own valence edge, and exchange atoms with rhombohedral Sb and fcc Al. They leave out what the glass itself gained, where undoing the defect shows a gain. If the Sb held all the change, its formal valence would be the charge plus 3. An atom's spin or share is that in its Voronoi cell.", "charges_tried": ["+2", "+1", "0", "−1"], "site": "1 of 6", "place_angstrom": [0.74, 9.8, 3.15], "bonds_of_the_Al_that_was_there_in_r2scan": "O at 1.73, O at 1.74, O at 1.77, O at 1.78 Å", "the_host_cells_atoms_by_number_of_bonds_in_r2scan": {"Al": {"4": 18, "5": 3}, "La": {"6": 6, "7": 9, "8": 5, "9": 1}, "O": {"3": 19, "4": 42, "5": 2}}, "structure_before_relaxing_made_from_the_r2scan_host": {"lattice_angstrom": [[11.308, -0.097, 0.206], [-0.097, 11.416, 0.007], [0.204, 0.007, 11.607]], "positions_angstrom": {"Al1": [1.47, 2.74, 6.25], "Al2": [2.61, 8.55, 4.9], "Al3": [5.11, 5.37, 9.05], "Al4": [10.72, 0.56, 5.37], "Al5": [3.9, 3.0, 1.41], "Al6": [9.84, 9.94, 7.42], "Al7": [2.59, 4.5, 3.79], "Al8": [10.85, 7.65, 5.43], "Al9": [9.4, 4.23, 0.49], "Al10": [3.88, 0.74, 11.05], "Al11": [4.68, 2.21, 4.29], "Al12": [1.26, 10.45, 0.66], "Al13": [3.54, 9.13, 10.35], "Al14": [1.08, 6.88, 10.67], "Al15": [7.06, 7.38, 7.76], "Al16": [10.46, 9.15, 10.4], "Al17": [0.61, 4.41, 1.35], "Al18": [4.67, 7.02, 3.39], "Al19": [3.34, 0.16, 5.91], "Al20": [7.64, 9.97, 2.11], "La21": [6.93, 4.98, 2.39], "La22": [7.05, 3.17, 10.75], "La23": [7.0, 4.27, 6.32], "La24": [4.63, 10.68, 2.52], "La25": [1.61, 1.46, 2.86], "La26": [2.09, 5.69, 7.29], "La27": [3.55, 5.96, 0.56], "La28": [10.14, 7.19, 1.77], "La29": [7.06, 10.79, 10.01], "La30": [7.03, 7.64, 11.42], "La31": [4.37, 8.85, 7.37], "La32": [9.77, 5.81, 8.59], "La33": [1.37, 3.31, 9.9], "La34": [1.24, 11.2, 8.58], "La35": [10.24, 0.76, 11.65], "La36": [6.98, 11.3, 6.13], "La37": [7.73, 7.98, 4.71], "La38": [4.73, 2.14, 8.08], "La39": [10.33, 4.53, 4.85], "La40": [9.42, 1.89, 8.11], "La41": [8.16, 1.67, 3.16], "O42": [8.83, -0.09, 1.9], "O43": [5.46, 1.11, 10.31], "O44": [1.05, 4.07, 3.05], "O45": [3.28, 5.95, 3.18], "O46": [8.37, 1.33, 10.23], "O47": [6.22, 4.05, 8.69], "O48": [2.42, 3.74, 0.78], "O49": [3.03, 7.37, 6.08], "O50": [0.83, 0.72, 0.96], "O51": [9.27, 3.98, 6.99], "O52": [4.03, 8.61, 3.82], "O53": [9.3, 4.18, 10.26], "O54": [8.14, 8.28, 2.21], "O55": [8.94, 9.78, 10.97], "O56": [5.25, 9.03, 9.96], "O57": [11.01, 3.25, 0.4], "O58": [10.76, 9.21, 8.68], "O59": [0.01, 11.2, 3.86], "O60": [0.2, 9.25, 1.59], "O61": [5.29, 3.91, 0.98], "O62": [2.28, 4.11, 5.46], "O63": [8.03, 6.43, 6.65], "O64": [5.95, 1.5, 3.35], "O65": [5.06, 2.96, 5.77], "O66": [0.86, 5.82, 9.3], "O67": [6.89, 10.2, 3.76], "O68": [5.47, 5.98, 10.64], "O69": [3.55, 4.52, 8.88], "O70": [0.3, 2.2, 5.05], "O71": [9.04, 0.99, 5.26], "O72": [10.21, 4.85, 2.09], "O73": [9.87, 6.86, 4.19], "O74": [2.8, 9.53, 8.83], "O75": [7.05, 1.78, 7.45], "O76": [2.47, 1.4, 6.81], "O77": [3.68, 3.2, 3.19], "O78": [5.31, 6.98, 1.72], "O79": [2.21, 10.49, 2.44], "O80": [11.23, 1.38, 9.61], "O81": [0.78, 3.56, 7.61], "O82": [0.45, 10.33, 10.75], "O83": [5.43, 6.63, 7.86], "O84": [3.59, 0.8, 4.32], "O85": [8.13, 3.95, 4.2], "O86": [8.21, 5.77, 0.66], "O87": [6.28, 10.05, 0.96], "O88": [6.06, 6.34, 4.24], "O89": [0.99, 5.96, 0.57], "O90": [4.71, 11.34, 6.86], "O91": [3.79, 1.29, 1.13], "O92": [8.23, 3.04, 1.16], "O93": [2.86, 1.42, 9.79], "O94": [11.26, 6.31, 6.47], "O95": [3.17, 10.48, 11.45], "O96": [10.81, 7.54, 10.97], "O97": [0.94, 8.45, 4.29], "O98": [9.76, 8.92, 5.99], "O99": [7.98, 7.35, 9.24], "O100": [2.65, 7.69, 10.85], "O101": [6.69, 8.86, 6.8], "O102": [10.95, -0.05, 6.99], "O103": [2.56, 10.01, 5.87], "O104": [8.41, 10.8, 7.94], "Sb105": [0.74, 9.8, 3.15]}}, "gap_in_hse06_ev": 5.22, "gap_in_r2scan_ev": 4.06, "levels": [{"charges": "+2/+1", "above_valence_edge_in_hse06_ev": 2.36, "below_conduction_edge_in_hse06_ev": 2.86, "above_valence_edge_in_r2scan_ev": 1.32}, {"charges": "+1/0", "above_valence_edge_in_hse06_ev": 1.77, "below_conduction_edge_in_hse06_ev": 3.45, "above_valence_edge_in_r2scan_ev": 1.0}, {"charges": "0/−1", "above_valence_edge_in_hse06_ev": 4.28, "below_conduction_edge_in_hse06_ev": 0.94, "above_valence_edge_in_r2scan_ev": 3.47}, {"charges": "+2/0", "above_valence_edge_in_hse06_ev": 2.07, "below_conduction_edge_in_hse06_ev": 3.15, "above_valence_edge_in_r2scan_ev": 1.16}], "vertical_levels": [{"from_charge": "+2", "to_charge": "+1", "above_valence_edge_in_hse06_ev": 4.55, "below_conduction_edge_in_hse06_ev": 0.67}, {"from_charge": "+1", "to_charge": "+2", "above_valence_edge_in_hse06_ev": 0.14, "below_conduction_edge_in_hse06_ev": 5.08}, {"from_charge": "+1", "to_charge": "0", "above_valence_edge_in_hse06_ev": 3.28, "below_conduction_edge_in_hse06_ev": 1.94}, {"from_charge": "0", "to_charge": "+1", "above_valence_edge_in_hse06_ev": 0.41, "below_conduction_edge_in_hse06_ev": 4.81}, {"from_charge": "−1", "to_charge": "0", "above_valence_edge_in_hse06_ev": 2.69, "below_conduction_edge_in_hse06_ev": 2.53}], "u_by_charge_in_hse06_ev": {"+1": -0.59, "0": 2.51}, "states_in_hse06": [{"charge": "+2", "unpaired_electrons": 0, "lowest_of_the_charges_tried_at_fermi_levels": "below 2.07 eV", "formation_energy_in_r2scan_ev": 3.06, "correction_included_in_hse06_ev": 0.68, "bonds_of_the_added_Sb": "O at 1.89, O at 1.90, O at 1.94, O at 1.95, O at 1.97 Å", "other_minima": [{"uncorrected_energy_over_this_in_hse06_ev": 0.17, "unpaired_electrons": 0}], "unpaired_electrons_tried_in_either_method": [0], "starts": {"HSE06": 2, "r²SCAN": 11}, "largest_force_ev_per_angstrom": 0.023, "relaxed_positions_of_atoms_that_moved_over_0.15_angstrom": {"Al2": [2.75, 7.74, 4.63], "Al3": [5.25, 5.33, 8.97], "Al7": [2.67, 4.55, 3.94], "Al8": [10.84, 7.46, 5.47], "Al18": [4.79, 7.01, 3.26], "Al19": [3.16, 0.08, 5.67], "La23": [6.91, 4.46, 6.23], "La25": [1.61, 1.7, 2.72], "La26": [2.07, 5.62, 7.42], "La27": [3.65, 5.86, 0.08], "La29": [7.01, 10.84, 9.87], "La30": [7.17, 7.66, 11.36], "La38": [4.72, 1.9, 8.05], "O44": [1.16, 4.19, 3.12], "O45": [3.22, 6.2, 3.75], "O47": [6.09, 3.86, 8.52], "O49": [2.92, 7.44, 6.29], "O51": [9.08, 3.88, 7.05], "O59": [-0.08, 11.37, 3.83], "O60": [0.32, 9.31, 1.84], "O62": [2.48, 4.01, 5.57], "O63": [8.16, 6.47, 6.57], "O65": [5.3, 2.74, 5.79], "O68": [5.84, 5.85, 10.52], "O69": [3.55, 4.91, 9.24], "O74": [2.96, 9.8, 8.74], "O75": [6.79, 1.11, 7.91], "O76": [2.44, 1.25, 6.79], "O77": [3.88, 3.44, 3.21], "O78": [5.2, 6.76, 1.6], "O79": [2.32, 10.63, 2.38], "O81": [0.92, 3.51, 7.67], "O83": [5.62, 6.51, 7.72], "O84": [3.4, 1.01, 4.23], "O90": [4.56, 11.02, 6.43], "O94": [11.26, 6.11, 6.48], "O97": [1.01, 8.01, 4.21], "O98": [10.0, 8.91, 5.93], "O100": [2.63, 7.74, 10.66], "O103": [2.11, 10.09, 5.16], "O104": [8.5, 10.69, 7.86], "Sb105": [1.04, 9.87, 3.55]}}, {"charge": "+1", "unpaired_electrons": 1, "carriers": "on or beside the defect", "formation_energy_in_r2scan_ev": 4.38, "correction_included_in_hse06_ev": 0.27, "bonds_of_the_added_Sb": "O at 1.93, O at 1.97, O at 2.01, O at 2.06, O at 2.17 Å", "atoms_with_most_spin": [{"atom": "Sb105", "spin": 0.41}, {"atom": "O60", "spin": 0.19, "from_the_added_atom_angstrom": 2.0, "bonds": "Al at 1.77, Sb at 2.01, La at 2.56 Å"}, {"atom": "O59", "spin": 0.13, "from_the_added_atom_angstrom": 2.0, "bonds": "Al at 1.72, Sb at 1.97, La at 2.38 Å"}, {"atom": "O97", "spin": 0.12, "from_the_added_atom_angstrom": 2.1, "bonds": "Al at 1.78, Al at 1.83, Sb at 2.06 Å"}], "unpaired_electrons_tried_in_either_method": [1], "starts": {"HSE06": 1, "r²SCAN": 16}, "largest_force_ev_per_angstrom": 0.045, "relaxed_positions_of_atoms_that_moved_over_0.15_angstrom": {"Al2": [2.54, 8.85, 4.69], "Al4": [10.67, 0.76, 5.48], "Al12": [1.3, 10.12, 0.3], "Al13": [3.68, 9.1, 10.29], "Al16": [10.38, 9.1, 10.28], "La23": [6.91, 4.5, 6.26], "La24": [4.76, 10.66, 2.64], "La31": [4.29, 8.86, 7.15], "O43": [5.44, 1.16, 10.46], "O46": [8.45, 1.32, 10.37], "O49": [2.84, 7.54, 5.92], "O50": [0.81, -0.04, 1.4], "O52": [4.25, 8.64, 3.98], "O56": [5.4, 9.01, 10.07], "O57": [11.1, 3.02, 0.5], "O59": [-0.08, 11.51, 3.88], "O60": [0.82, 8.75, 1.31], "O65": [5.25, 2.85, 5.81], "O71": [8.99, 1.18, 5.39], "O74": [2.97, 9.64, 8.81], "O75": [6.96, 1.43, 7.95], "O79": [2.27, 10.15, 3.24], "O82": [0.38, 10.33, 10.61], "O84": [3.51, 0.94, 4.35], "O89": [1.01, 5.83, 0.4], "O91": [3.65, 1.25, 1.23], "O97": [0.8, 8.4, 4.32], "O103": [2.48, 10.12, 5.95], "Sb105": [0.39, 9.86, 2.93]}}, {"charge": "0", "unpaired_electrons": 0, "carriers": "on or beside the defect", "lowest_of_the_charges_tried_at_fermi_levels": "above 2.07 eV and below 4.28 eV", "formation_energy_in_r2scan_ev": 5.38, "bonds_of_the_added_Sb": "O at 1.96, O at 2.08, O at 2.16, O at 2.17, O at 2.40 Å", "unpaired_electrons_tried_in_either_method": [0, 2], "starts": {"HSE06": 1, "r²SCAN": 22}, "largest_force_ev_per_angstrom": 0.026, "relaxed_positions_of_atoms_that_moved_over_0.15_angstrom": {"Al1": [1.54, 2.88, 6.33], "Al2": [2.45, 8.89, 4.71], "Al4": [10.61, 0.85, 5.46], "Al12": [1.28, 10.16, 0.34], "Al16": [10.39, 9.11, 10.27], "La23": [6.92, 4.49, 6.27], "La26": [2.08, 5.84, 7.23], "La31": [4.28, 8.87, 7.19], "O43": [5.43, 1.16, 10.46], "O46": [8.44, 1.34, 10.37], "O49": [2.88, 7.57, 5.94], "O50": [0.77, 0.09, 1.29], "O51": [9.12, 4.0, 7.07], "O57": [11.07, 3.07, 0.48], "O59": [-0.39, 11.81, 3.69], "O60": [0.85, 8.78, 1.31], "O65": [5.28, 2.82, 5.82], "O70": [0.29, 2.4, 5.22], "O71": [8.91, 1.27, 5.51], "O74": [2.94, 9.66, 8.84], "O75": [6.94, 1.4, 7.99], "O79": [1.99, 10.34, 3.36], "O81": [0.85, 3.71, 7.65], "O82": [0.39, 10.33, 10.6], "O89": [1.02, 5.82, 0.41], "O91": [3.67, 1.24, 1.23], "O97": [0.8, 8.32, 4.34], "O103": [2.47, 10.14, 6.01], "Sb105": [0.13, 9.85, 2.95]}}, {"charge": "−1", "unpaired_electrons": 1, "carriers": "on or beside the defect", "lowest_of_the_charges_tried_at_fermi_levels": "above 4.28 eV", "formation_energy_in_r2scan_ev": 8.85, "correction_included_in_hse06_ev": -0.06, "bonds_of_the_added_Sb": "O at 2.03, O at 2.05, O at 2.06 Å", "atoms_with_most_spin": [{"atom": "Sb105", "spin": 0.43}], "other_minima": [{"uncorrected_energy_over_this_in_hse06_ev": 0.06, "unpaired_electrons": 1}], "unpaired_electrons_tried_in_either_method": [1], "starts": {"HSE06": 2, "r²SCAN": 30}, "largest_force_ev_per_angstrom": 0.04, "relaxed_positions_of_atoms_that_moved_over_0.15_angstrom": {"Al1": [1.57, 2.85, 6.36], "Al2": [2.63, 8.72, 4.69], "Al4": [10.51, 0.96, 5.28], "Al6": [9.89, 9.94, 7.24], "Al8": [10.78, 7.48, 5.44], "Al12": [1.2, 10.32, 0.36], "Al16": [10.34, 9.13, 10.26], "La23": [6.91, 4.45, 6.2], "La24": [4.66, 10.64, 2.7], "La25": [1.45, 1.61, 2.89], "La29": [7.03, 10.88, 9.86], "La31": [4.29, 8.86, 7.21], "La35": [10.3, 0.9, 11.69], "O42": [8.69, -0.11, 1.64], "O49": [2.93, 7.47, 5.98], "O50": [0.89, 0.39, 1.14], "O51": [9.12, 3.96, 7.03], "O52": [4.43, 8.57, 4.11], "O55": [8.75, 9.57, 10.81], "O59": [-0.91, 12.73, 3.32], "O60": [0.64, 9.03, 1.39], "O62": [2.44, 4.15, 5.51], "O64": [5.89, 1.29, 3.53], "O65": [5.18, 2.84, 5.85], "O67": [7.12, 10.23, 3.8], "O70": [0.32, 2.39, 5.27], "O71": [8.82, 1.28, 5.59], "O73": [9.78, 6.71, 4.18], "O74": [2.88, 9.66, 8.82], "O75": [6.89, 1.35, 7.99], "O77": [3.8, 3.29, 3.23], "O79": [2.42, 9.84, 3.19], "O81": [0.88, 3.7, 7.67], "O82": [0.26, 10.41, 10.63], "O84": [3.36, 0.95, 4.35], "O87": [6.14, 9.92, 1.12], "O88": [6.13, 6.17, 4.3], "O94": [11.17, 6.15, 6.48], "O97": [0.88, 8.24, 4.4], "O102": [10.95, -0.09, 6.64], "Sb105": [0.37, 9.86, 3.22]}}]}